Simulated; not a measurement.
{"formula": "CoFe2O4", "space_group": "Fd-3m", "property": "band gap", "method": {"name": "HSE06, without phonons or spin–orbit coupling", "program": "dft", "known_error": "In our tests on 44 magnetic insulators of 3d metals, HSE06 missed the measured gap, mostly an edge of absorption, by 0.7 eV on average, and was usually too wide."}, "notes": ["The least direct gap is taken within one spin.", "The remaining notes are on the crystal's structure and ground state.", "r²SCAN+U can choose the wrong magnetic order, or give one to a crystal that really has none."], "caution": "The crystal's structure or ground state is in some doubt; see the notes after the results.", "values": {"band_gap_eV": 1.7, "gap_type": "between opposite spins", "valence_top_at": "Γ", "conduction_bottom_at": "Γ", "least_direct_gap_eV": 2.43, "least_direct_gap_at": "Γ", "sizes_of_the_largest_moments_within_atomic_spheres_μB": {"Fe": 4.04, "Co": 2.46, "O": 0.26}}, "structure": {"origin_choice": 2, "cell": {"a": 8.453}, "sites": [["Co", "8a", 0.125, 0.125, 0.125], ["Fe", "16d", 0.5, 0.5, 0.5], ["O", "32e", 0.2598, 0.2598, 0.2598]], "relaxed_in": "r²SCAN+U (U = 2.3 eV on Co and 2.5 eV on Fe)", "starting_structure": "a calculated one from the Materials Project"}, "ground_state": {"method": "r²SCAN+U", "program": "dft", "energy_above_hull_meV_per_atom": 11, "band_gap_eV": 0.94, "magnetic_order": "ferrimagnetic"}, "notes_on_the_results": {"notes": ["The valence top is in the majority spin, and the conduction bottom in the other.", "The remaining notes are on the crystal's structure and ground state.", "The crystal lies 11 meV per atom above another structure of this formula, one from the Materials Project in space group Imma."]}, "run_times": {"this_property": ["HSE06 single point (14 atoms, 4×4×4 k-mesh, spin-polarised): 32 s on 16 vCPUs (AMD EPYC)."]}}